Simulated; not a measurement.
{"material": "amorphous Ti₉₂La₈ oxide", "family": "amorphous high-κ oxides", "design": {"base": "Ti", "second": "La", "second_percent": 8, "third": null, "third_percent": 0, "fourth": null, "fourth_percent": 0, "nitrogen": 0}, "nominal_atomic_percent": {"La": 2.7, "O": 66.22, "Ti": 31.08}, "method": "One cell of this glass, which learned potentials quenched from the melt and DFT then relaxed. One cell's values scatter about the glass's. Springs kept the hot anions from pairing. So fast a quench leaves more disorder than a real glass has, and the composition may really crystallise or unmix. VASP then calculated the cells in r²SCAN+rVV10 at one k-point, without spin. A cell counts as relaxed if no force is over 0.15 eV/Å. A learned potential proposes how the ions follow a strain or a field, and directions in which it slides are pinned. That can leave one cell's modulus a fifth too high. The moduli are Voigt's averages, an upper bound. Neighbours are counted within 1.32 times the cation's usual distance to its three nearest anions, and their means are over the cations. The mean bond length averages each kind of bond's median. The formation energy is from the elements' crystals and molecules, whose runs had their own cutoff and k-meshes, with no correction. The electrons' responses are plain r²SCAN's. The spectrum is of independent electrons on a finer mesh, with the empty bands raised by HSE06's shift. Tauc's line is fitted where α is 30,000 to 200,000 per cm, and no gap is given where it ends well below the cells' lowest transitions. The index is at 633 nm, from ε∞ in a finite field, with that spectrum's dispersion.", "check_against_measurements": {"summary": "Against measurements on dense films and bulk glasses of oxides and oxynitrides, this method's mean error, and its root-mean-square error in a change, were: density 1% low and 5% (45 cases); Young's modulus 18% low and 21% (29 cases); index 1% high and 3% (34 cases); dielectric constant κ 3% low and 37% (76 cases); Tauc gap 13% low and 23% (31 cases, and 1 with no value). Over amorphous materials of all sorts, they were 1% high and 2% for 50 bond lengths, and 1% high and 13% for 53 coordination numbers. No formation energy or thermal conductivity was compared.", "properties": {"density": {"bar": "met", "least_change_taken_as_resolved": "12%"}, "Young's modulus": {"bar": "missed, with an error in a change of 21% (23% among films), against a bar of 11% and 64% for predicting no change", "least_change_taken_as_resolved": "26%"}, "refractive index": {"bar": "missed, with an error in a change of 4.1% among films, against a bar of 3.5% and 19% for predicting no change", "least_change_taken_as_resolved": "7%"}, "dielectric constant κ": {"bar": "missed, with an error in a change of 37% (45% among films), against a bar of 15% and 90% for predicting no change", "least_change_taken_as_resolved": "57%"}, "Tauc gap": {"bar": "missed, with an error in a change of 23%, against a bar of 9% and 39% for predicting no change", "least_change_taken_as_resolved": "26%"}, "mean bond length": {"bar": "missed, with an error in a change of 2.7% among films, against a bar of 2% and 22% for predicting no change", "least_change_taken_as_resolved": "4%"}, "mean coordination number": {"bar": "missed, with an error in a change of 13% (15% among films), against a bar of 10% and 69% for predicting no change", "least_change_taken_as_resolved": "17%"}}}, "atoms_in_the_cell": {"La": 2, "O": 67, "Ti": 32}, "density_g_per_cm3": 4.106, "youngs_modulus_gpa": 111.359, "mean_coordination": 5.853, "mean_bond_length_angstrom": 2.002, "formation_energy_ev_per_atom": -3.327, "static_dielectric_constant": 27.158, "refractive_index": 2.391, "tauc_gap_ev": 3.942, "bulk_modulus_gpa": 80.325, "shear_modulus_gpa": 43.879, "electronic_dielectric_constant": 5.375, "hse06_gap_between_levels_at_gamma_ev": 3.985, "failures": [], "structure_from_the_learned_potential": {"cubic_cell_side_angstrom": 10.444, "positions_angstrom": {"La": [[7.392, 8.551, 9.357], [8.528, 7.849, 5.188]], "O": [[9.313, 4.561, 7.67], [6.148, 10.406, 0.113], [2.462, 8.371, 2.801], [7.695, 7.148, 0.971], [9.94, 9.41, 6.291], [7.308, 4.393, 0.494], [6.808, 3.811, 8.087], [7.684, 0.046, 7.761], [1.994, 9.027, 7.984], [5.221, 8.715, 1.97], [9.005, 1.921, 1.78], [9.734, 5.346, 5.213], [4.406, 8.958, 4.42], [1.231, 0.272, 10.373], [0.991, 3.448, 6.167], [0.625, 7.514, 4.637], [9.587, 4.321, 2.59], [1.602, 4.88, 8.485], [8.143, 1.781, 9.866], [6.024, 2.242, 1.171], [3.568, 3.254, 1.019], [2.639, 1.774, 4.669], [4.465, 4.145, 8.964], [4.978, 4.216, 5.788], [5.658, 1.528, 8.18], [8.383, 9.756, 0.878], [0.699, 7.257, 9.872], [2.693, 5.456, 5.345], [6.856, 9.784, 5.266], [9.062, 2.019, 7.167], [9.669, 5.32, 10.358], [3.969, 0.188, 6.596], [2.361, 5.441, 0.559], [3.671, 0.746, 1.404], [0.352, 8.586, 1.47], [1.052, 0.835, 2.534], [3.738, 10.341, 9.161], [9.55, 6.706, 2.668], [4.78, 0.83, 3.647], [5.034, 8.244, 9.77], [2.003, 6.071, 2.859], [3.328, 2.672, 7.044], [3.617, 6.691, 8.218], [4.806, 6.465, 3.691], [1.225, 3.866, 3.732], [6.956, 6.204, 5.942], [1.138, 3.072, 1.373], [2.962, 7.751, 6.017], [9.557, 9.401, 3.502], [5.162, 5.944, 0.897], [7.703, 3.852, 5.369], [6.215, 3.148, 3.529], [7.097, 5.612, 3.032], [0.768, 6.866, 7.161], [6.546, 6.217, 8.855], [1.735, 9.842, 4.841], [2.393, 2.311, 9.454], [3.713, 3.719, 3.392], [2.737, 8.455, 0.25], [7.266, 8.258, 3.235], [1.058, 0.917, 7.509], [7.171, 0.677, 3.025], [5.638, 8.768, 7.424], [6.314, 1.82, 5.925], [8.775, 6.938, 8.017], [9.811, 9.551, 8.966], [9.346, 2.234, 4.473]], "Ti": [[2.767, 1.076, 8.027], [3.24, 7.208, 4.173], [4.016, 8.494, 8.277], [5.109, 3.128, 7.233], [5.935, 9.657, 3.553], [2.39, 6.037, 7.081], [0.191, 5.618, 3.734], [7.508, 2.004, 8.288], [7.494, 1.06, 1.062], [6.01, 6.928, 2.191], [8.87, 8.467, 2.003], [9.786, 0.256, 7.535], [5.913, 4.976, 9.999], [2.415, 4.283, 2.195], [4.541, 9.716, 0.413], [2.078, 1.505, 0.839], [2.796, 4.118, 9.711], [6.053, 0.009, 6.785], [9.704, 3.542, 6.061], [1.809, 7.279, 1.183], [10.294, 5.902, 8.769], [7.642, 5.514, 7.499], [3.452, 0.138, 4.847], [0.901, 9.532, 3.1], [8.578, 5.352, 1.41], [2.627, 3.464, 5.155], [4.738, 2.319, 2.351], [1.192, 8.455, 6.096], [10.276, 2.475, 2.797], [7.36, 2.048, 4.416], [1.061, 9.063, 9.569], [6.378, 4.818, 4.601]]}}, "structure_relaxed_by_dft": {"cubic_cell_side_angstrom": 10.524, "positions_angstrom": {"La": [[7.458, 8.676, 9.446], [8.362, 7.629, 4.968]], "O": [[9.415, 4.633, 7.765], [6.144, 0.037, 0.143], [2.237, 8.468, 2.76], [8.234, 7.227, 0.731], [9.779, 9.327, 6.278], [7.561, 4.493, 0.648], [6.843, 3.833, 8.355], [7.78, 0.096, 7.873], [2.096, 9.245, 8.135], [5.146, 8.724, 1.916], [8.779, 2.01, 2.229], [9.788, 5.332, 5.244], [4.103, 9.044, 4.226], [1.507, 0.332, 10.214], [1.092, 3.564, 6.285], [0.663, 7.507, 4.699], [9.738, 4.422, 2.593], [1.757, 5.088, 8.485], [8.166, 1.863, 9.983], [5.989, 2.426, 1.134], [3.502, 3.193, 1.084], [2.71, 1.853, 4.958], [4.481, 4.222, 9.227], [4.841, 3.992, 5.949], [5.919, 1.651, 7.597], [8.439, 9.953, 0.866], [0.772, 7.3, 9.965], [2.72, 5.599, 5.434], [6.543, 9.267, 5.121], [9.226, 2.092, 7.31], [10.041, 5.213, 10.38], [4.269, 10.428, 6.564], [2.469, 5.513, 0.596], [3.69, 0.762, 1.424], [0.308, 8.775, 1.337], [0.974, 0.93, 2.4], [3.921, 0.006, 9.172], [9.598, 6.791, 2.774], [4.703, 0.826, 3.775], [5.056, 8.39, 9.776], [1.914, 6.139, 2.836], [3.35, 2.414, 7.532], [3.831, 6.941, 8.091], [4.515, 6.593, 3.618], [1.305, 3.93, 3.788], [6.988, 5.992, 6.211], [1.132, 3.188, 1.445], [2.837, 7.989, 6.039], [9.598, 9.446, 3.489], [5.321, 5.9, 1.04], [7.786, 3.622, 5.429], [6.23, 3.059, 3.63], [6.975, 5.762, 3.508], [0.772, 7.069, 7.287], [6.605, 6.228, 9.151], [1.602, 9.99, 4.812], [2.095, 2.496, 9.654], [3.766, 3.756, 3.429], [2.759, 8.578, 0.283], [7.258, 8.268, 2.963], [0.956, 0.808, 7.412], [6.946, 0.565, 2.864], [5.967, 8.843, 7.528], [7.369, 1.008, 5.455], [8.861, 6.974, 8.244], [9.922, 9.647, 8.98], [9.728, 2.37, 4.556]], "Ti": [[2.444, 0.988, 8.458], [3.003, 7.417, 4.2], [4.214, 8.771, 8.172], [4.946, 3.203, 7.588], [5.823, 9.696, 3.462], [2.492, 6.31, 7.107], [0.194, 5.676, 3.762], [7.68, 2.075, 8.311], [7.421, 1.108, 1.009], [5.864, 6.895, 2.457], [8.932, 8.571, 1.874], [9.751, 0.173, 7.482], [6.074, 4.913, 10.246], [2.459, 4.347, 2.245], [4.52, 9.758, 0.39], [2.125, 1.615, 0.898], [2.737, 4.239, 9.8], [6.254, 10.448, 6.6], [9.875, 3.598, 6.162], [1.805, 7.384, 1.164], [10.434, 6.013, 8.747], [7.701, 5.537, 7.786], [3.416, 0.122, 4.964], [0.798, 9.712, 3.058], [8.939, 5.493, 1.229], [2.671, 3.576, 5.188], [4.786, 2.315, 2.426], [1.004, 8.582, 6.091], [10.375, 2.602, 2.81], [7.78, 2.008, 4.1], [1.051, 9.124, 9.637], [6.401, 4.543, 4.816]]}}, "run_times": ["melt and quench on the learned potential PET-MAD-S 1.6 (with VASP's single points, to correct its pressure), 6 runs (98 to 101 atoms): 5,655 to 8,826 s each on 4 vCPUs (AMD EPYC, Intel Xeon).", "r²SCAN+rVV10 relaxation in VASP, 6 runs (98 to 101 atoms): 497 to 6,411 s each on 16 vCPUs (AMD EPYC, Intel Xeon).", "r²SCAN response to a field in VASP, 4 runs (98 to 101 atoms): 1,534 to 3,103 s each on 16 vCPUs (AMD EPYC, Intel Xeon).", "r²SCAN+rVV10 force constants in VASP, 4 runs (98 to 101 atoms): 761 to 1,482 s each on 16 vCPUs (AMD EPYC, Intel Xeon).", "r²SCAN+rVV10 elastic constants in VASP, 6 runs (98 to 101 atoms): 1,122 to 4,614 s each on 16 vCPUs (AMD EPYC, Intel Xeon).", "HSE06 levels in VASP, 4 runs (98 to 101 atoms): 233 to 384 s each on 16 vCPUs (AMD EPYC, Intel Xeon).", "r²SCAN optical spectrum in VASP, 4 runs (98 to 101 atoms): 705 to 1,326 s each on 16 vCPUs (AMD EPYC, Intel Xeon)."]}